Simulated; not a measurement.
{"formula": "Sc4Pd3Zn", "space_group": "P4/mmm", "property": "surface energy and work function", "of": {"face": "(1 0 4)", "termination": "Sc4Pd3Zn, with Sc4Pd3Zn at 2.32 Å beneath it as cut"}, "method": {"name": "r²SCAN on a slab", "program": "dft", "known_error": "In our r²SCAN tests, work functions were 0.2 eV too low on average and up to 0.7 (37 faces of 16 crystals), and five elements' mean surface energies within 21% of measurement; compounds' are untested."}, "notes": ["The surface stress is rough: in our test on one face of a metal, it went from 0.8 to 1.9 N/m with the mesh and the thickness.", "The cut breaks 19.4 Sc–Pd (2.85 to 2.86 Å), 12.9 Sc–Sc (3.21 to 3.33 Å), 8.1 Pd–Pd (3.22 to 3.33 Å), 6.5 Sc–Zn (2.88 Å), 3.2 Pd–Zn (3.25 Å) and 1.6 Zn–Zn (3.33 Å) bonds per nm², for the two new faces together.", "The slab is bare and stoichiometric. A learned potential (PET-OMat) chose its cut and starting positions, from which r²SCAN relaxed it. A reconstruction may have been missed, and no other thickness was tried."], "values": {"surface_energy_J_per_m2": 1.32, "work_function_eV": 3.63, "tensile_surface_stress_averaged_over_directions_N_per_m": 1.6, "outer_atoms_move_out_from_slab_middle_A": {"Sc": {"least": -0.04, "greatest": 0.13}, "Pd": -0.28, "Zn": 0.08}}, "structure": {"cell": {"a": 3.334, "c": 12.938}, "sites": [["Sc", "2g", 0, 0, 0.1242], ["Sc", "2g", 0, 0, 0.3728], ["Pd", "1c", 0.5, 0.5, 0], ["Pd", "2h", 0.5, 0.5, 0.2488], ["Zn", "1d", 0.5, 0.5, 0.5]], "relaxed_in": "r²SCAN", "starting_structure": "a calculated one from the Alexandria database", "slab": {"atoms": 40, "thickness_A": 11.6, "surface_cell": {"a": 3.33, "b": 18.58, "gamma": 90.0}}}, "ground_state": {"method": "r²SCAN", "program": "dft", "energy_above_hull_meV_per_atom": 1, "magnetic_order": "none"}, "run_times": {"this_property": ["The learned potential PET-OMat, first guess at the structure, which DFT may not use (8 atoms): 13 s on 4 vCPUs (AMD EPYC).", "The learned potential PET-OMat, screening and relaxations of candidate slabs, 3 runs (at most 112 atoms): from 29 s (1 face) to 4.2 min (15 faces) on 16 vCPUs (AMD EPYC), summing to 5.5 min.", "r²SCAN relaxation in a fixed cell, 3 runs (cell with vacuum): from 56 s (40 atoms, 22 k-points, 4 steps) to 98 s (32 atoms, 33 k-points, 4 steps) on 16 vCPUs (Intel Xeon), summing to 3.5 min.", "r²SCAN relaxation in a fixed cell, 2 runs (8 atoms, 121 k-points, cell with vacuum, 4 steps): 48 to 49 s each on 4 vCPUs (Intel Xeon).", "r²SCAN single point, 4 runs: from 87 s (8 atoms, 1,428 k-points) to 2.4 min (32 atoms, 85 k-points, cell with vacuum) on 16 vCPUs (Intel Xeon), summing to 7.8 min.", "r²SCAN single point, 4 runs (8 atoms): from 61 s (289 k-points, cell with vacuum) to 1.9 min (1,700 k-points) on 4 vCPUs (Intel Xeon), summing to 5.2 min.", "Together these used 5.0 vCPU-hours.", "These runs were for 5 cuts of its faces together."]}}